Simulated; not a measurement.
{"formula": "SnTa2O6", "space_group": "C2/c", "property": "a calculation that gave no result", "of": {"calculation": "a core-hole calculation", "settings": {"element": "Ta"}}, "method": {"name": "a core-hole calculation, for the crystal as relaxed in r²SCAN", "program": "VASP 6.6.1"}, "notes": ["The remaining notes are on the crystal's structure and ground state.", "The gap in r²SCAN is typically 20 to 30% too narrow, by our tests."], "structure": {"cell": {"a": 17.264, "b": 4.87, "c": 5.556, "beta": 91.38}, "sites": [["Sn", "4e", 0, 0.2289, 0.25], ["Ta", "8f", 0.1699, 0.2434, 0.6635], ["O", "8f", 0.073, 0.08, 0.5945], ["O", "8f", 0.1442, 0.4594, 0.9279], ["O", "8f", 0.2188, 0.062, 0.3515]], "relaxed_in": "r²SCAN", "starting_structure": "a calculated one from the Materials Project"}, "ground_state": {"method": "r²SCAN", "program": "our DFT code", "energy_above_hull_meV_per_atom": 0, "magnetic_order": "none"}, "notes_on_the_results": {"notes": ["The electrons did not reach self-consistency.", "The remaining notes are on the crystal's structure and ground state.", "The crystal's relaxation began in space group Cc with 18 atoms in the primitive cell, and ended within 0.03 Å of the higher symmetry of space group C2/c."]}, "run_times": {"this_calculation": ["VASP, r²SCAN ground state with its core levels (18 atoms, 196 k-points): 4.7 min on 16 vCPUs (AMD EPYC).", "VASP, r²SCAN ΔSCF core-level binding energy from a ground state and a core-hole run, with its SCF unconverged (108 atoms, 4 k-points): 91 min on 16 vCPUs (AMD EPYC).", "Together these used 25 vCPU-hours."]}}